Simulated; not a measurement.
{"film": "amorphous In–Ga–Zn oxide (In:Ga:Zn = 2:3:1)", "defect": "an oxygen vacancy", "method": "Plane-wave PAW DFT in VASP 6.6.1, with the potentials In_d, Ga_d_GW, Zn, O and H, at 450 eV, in a periodic amorphous cell of about 72 metal atoms, made self-consistent at the one k-point (¼, ¼, ¼). Each run begins with a rough one in PBEsol, which in a charged cell gives a BRMIX warning, as it starts from neutral atoms. Every run is a single point at a structure that r²SCAN relaxed in our DFT code, in a cell that a learned potential had quenched. A defect's structure is a minimum from a search about one site. It needn't be the lowest there, nor its charge the stable one. The cell has one defect for about 100 O, and a uniform background cancels any charge. Its O are matched to the perfect film's by the least movement, which also names any vacant site, and a distance from the defect is from the nearest of that site and its H. r²SCAN and LAK are meta-GGAs, and HSE06 is a screened hybrid. A shift is a core electron's binding energy, as XPS sees it, less its element's mean in the perfect cell. An initial-state shift has no hole, and is that of the depth of r²SCAN's 1s level, for the metals too. A shift with the hole comes from the cost in total energy of taking an electron from one atom's O 1s, In 3d, Ga 2p or Zn 2p shell and out of the cell, while the valence electrons relax, without spin, and the atoms and the other core electrons are held. That cost less the 1s level's depth is set against its mean over eight O, or two atoms of that metal, drawn at random from the perfect cell, and the difference is added to the initial-state shift. A defect's cell is aligned with the perfect one on the levels of the half of the atoms that lie furthest from the defect. The atoms described are any hydroxyl's O, the nearest metal to any H on metal and, where electrons are trapped, the nearby metal or pair of metals whose spheres gain most s electrons in r²SCAN. Beside an H, those must also match the metals that hold the electrons in our DFT code. If that leaves no O or no metal, the most changed one is added, which is that within 4 Å whose 1s level the defect moves most, up or down. In, Ga and Zn count as bonded to O within 2.65, 2.35 and 2.5 Å, and to H within 2.45, 2.2 and 2.25, and H to O within 1.3.", "film's_making": "The film is modelled by 8 cubic, periodic and stoichiometric cells of 174 atoms, with no surface and no hydrogen of their own. A learned potential cooled each from a melt, at 10 K/ps from 1,900 to 700 K, at no pressure. r²SCAN relaxed the cells to zero pressure, though a cube keeps a shear stress of about 1 GPa, and aged them: it put a vacancy (neutral, and +2) or a proton at each O, or a hydride beside each metal atom, relaxed, undid that and relaxed again, and kept any form that was over 0.04 eV lower with no O–O or metal–metal bond. A wider search can still find lower ones. A sputtered or ALD film isn't made so, and its structure may differ.", "known_errors": "An initial-state shift can have the wrong sign beside a defect: in our first 450 or so defects, r²SCAN's hole added 0.4 to 1.0 eV at a hydroxyl, and took 0.3 to 1.0 eV from a metal with trapped electrons, 0.2 ± 0.1 from a hydride's metal and 0.1 ± 0.2 from an O beside a vacancy. Beside a charged defect that was alone, with no free carriers, the shifts would be roughly 0.2 eV higher for each positive charge and lower for each negative one, which can be 100% of them, and that isn't added. The few drawn atoms leave the zero of the shifts with a hole unsure by about 0.04 eV, or 8% of a shift of 0.5 eV. In five defects' cells, a cutoff of 600 eV or four k-points moved r²SCAN's shifts by at most 0.01 eV, or 2% of their mean size. Between gases, such shifts were within about 5% of those of PySCF with all electrons, though each metal had only two or three gases. No larger cell was tried, and no second code has repeated a film.", "lab_check": "Against hydroxyls' measured O 1s shifts in eight crystalline hydroxides and oxyhydroxides, r²SCAN's were 14% (0.16 eV) off on average, mostly too small, which passes our bar of 25%. LAK's and HSE06's were 12% off. In amorphous InGaZnO₄, ZnGa₂O₄ and ZnAl₂O₄, seven separations of O 1s from a metal's line, less the same in that metal's own oxide, were 92% (0.23 eV) off in r²SCAN, which misses that bar, though the sources themselves scatter by 0.1 to 0.3 eV. The shifts of metal–metal bonds in GaSe and InSe had the right sign and were 33% too small, but are too few for a test. No shift at a vacancy or a hydride was checked.", "series": "XPS shifts: oxygen vacancies in amorphous In–Ga–Zn oxide (In:Ga:Zn = 2:3:1)", "cell": {"name": "cell 3, site 137", "atoms_with_no_defect": "In24 Ga36 Zn12 O102", "side_Å": 12.95, "film's_density_g/cm³": 5.81}, "charge": "+2", "metals_about_the_vacant_site_in_the_perfect_film": "In2Ga", "atoms_within_4_Å_of_the_defect_or_described_below,_by_their_numbers_in_this_cell,_xyz_in_Å": "the vacant site: 0.00 0.00 0.00; In 2: 0.62 -1.71 1.00; O 122: -1.36 1.57 -0.97; In 11: 1.78 0.57 -1.43; O 134: 2.05 -1.18 -0.42; O 166: 1.33 -0.05 2.31; O 114: -0.51 -2.56 -0.59; Ga 36: -2.38 1.35 0.56; O 171: -1.00 -1.32 2.38; O 109: -1.35 1.56 2.06; Ga 50: -0.29 0.41 3.05; O 113: 1.46 2.54 -1.12; O 132: 0.33 0.19 -3.16; O 170: -2.84 -0.70 -1.40; Zn 65: -0.30 3.17 -0.76; Ga 33: -2.35 -2.36 -0.73; In 14: -2.20 0.80 -2.78; O 104: -3.69 0.11 1.10", "about_this_form": ["A wider search in r²SCAN has since found a lower form at this site and charge.", "The film doesn't go back once this defect is undone, so its changes include a lasting rearrangement."], "atoms": [{"line": "O 1s of atom 170", "is": "the most changed O within 4 Å", "neighbours_(and_how_many_O_each_metal_has)": "Ga at 1.86 Å (4 O), In at 2.13 Å (5 O), In at 2.14 Å (6 O)", "from_the_defect_Å": 3.25, "in_the_perfect_film": "Ga at 1.96 Å (4 O), Ga at 2.02 Å (5 O), In at 2.19 Å (6 O), In at 2.35 Å (6 O)", "moved_from_there_Å": 0.37, "initial-state_shift_in_r²SCAN_eV": -0.34, "of_which_the_change_from_the_perfect_film_eV": -0.64, "shift_with_the_hole_eV": {"r²SCAN": -0.45, "LAK": -0.44, "HSE06": -0.45}}, {"line": "In 3d of atom 2", "is": "the most changed metal within 4 Å", "neighbours": "O at 2.08, 2.08, 2.12, 2.16 and 2.23 Å; nearest metal Ga at 3.08 Å", "from_the_defect_Å": 2.07, "in_the_perfect_film": "O at 2.07, 2.09, 2.15, 2.19, 2.26 and 2.40 Å; nearest metal Ga at 3.14 Å", "moved_from_there_Å": 0.03, "initial-state_shift_in_r²SCAN_eV": 0.16, "of_which_the_change_from_the_perfect_film_eV": 0.53, "shift_with_the_hole_eV": {"r²SCAN": 0.18, "LAK": 0.14, "HSE06": 0.22}}], "other_atoms_within_4_Å": {"columns": "the atom (and its neighbours), its distance from the defect in Å, its initial-state shift in r²SCAN, and the change in that from the perfect film, in eV", "rows": ["O 122 (InGaZn, was InGaZn2) 2.30 0.11 -0.50", "In 11 (4 O, was 5 O) 2.35 0.74 0.37", "O 134 (In2Zn) 2.40 0.33 0.62", "O 166 (InGa2) 2.66 0.15 0.22", "O 114 (InGa2) 2.68 -0.09 0.22", "Ga 36 (4 O, was 5 O) 2.79 -0.07 -0.29", "O 171 (InGa2, was InGa3) 2.90 0.17 -0.13", "O 109 (Ga3, was InGa3) 2.92 0.37 -0.14", "Ga 50 (5 O) 3.09 0.06 -0.15", "O 113 (InZn2) 3.14 -0.13 0.17", "O 132 (In2Ga2) 3.19 0.96 0.19", "Zn 65 (4 O) 3.27 -0.15 -0.14", "Ga 33 (4 O) 3.40 0.02 -0.16", "In 14 (6 O) 3.63 0.32 -0.15", "O 104 (InGa2, was In2Ga2) 3.85 0.07 0.05"]}, "initial-state_shifts_in_r²SCAN_of_the_cell's_101_O": {"mean_change_from_the_perfect_film_of_the_10_within_4_Å_eV": 0.01, "greatest_eV": {"here": 0.96, "at_the_same_sites_in_the_perfect_film": 0.82}, "number_over_+0.8_eV": {"here": 2, "at_the_same_sites_in_the_perfect_film": 3}}, "rough_addition_to_the_shifts_beside_the_defect_if_it_were_alone,_with_no_background_or_free_carriers,_as_a_point_charge_in_the_film's_calculated_static_permittivity_eV": 0.4, "mean_seconds_for_one_hole_on_16_vCPUs,_with_the_last_two_starting_from_r²SCAN's_orbitals": {"the start in PBEsol": 277, "r²SCAN": 400, "LAK": 420, "HSE06": 2889}, "run_times": ["r²SCAN ground state, with core levels and field gradients, in VASP, 2 runs (173 to 174 atoms): 465 to 784 s each on 16 vCPUs (AMD EPYC).", "single points with a core hole in r²SCAN, then LAK, then HSE06, in VASP, 2 runs (173 atoms): 3,723 to 4,252 s each on 16 vCPUs (Intel Xeon).", "LAK ground state, with core levels and field gradients, in VASP (173 atoms): 572 s on 16 vCPUs (Intel Xeon).", "HSE06 ground state, with core levels and field gradients, in VASP (173 atoms): 4,960 s on 16 vCPUs (Intel Xeon)."]}